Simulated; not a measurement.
{"formula": "Pt2IrS6", "space_group": "C2/m", "property": "optical response and colour of a metal", "method": {"name": "r²SCAN+rVV10", "program": "dft", "known_error": "In our tests on 21 metals, its reflectance near 633 nm missed the measured one by 4 percentage points in the median, but by 19 to 28 in copper, TiN and AuAl₂, and in an earlier test by 38 in VN."}, "notes": ["The spectrum is that of independent particles, without local fields or spin–orbit coupling. The free electrons' damping isn't calculated, but taken as 0.1 eV. The transitions between bands are smeared by 0.1 eV, and their lifetimes, which would smooth peaks and dips, are left out.", "A reflectance is a flat surface's at normal incidence, and the colour is that of its mirror reflection in daylight. They and ε are means over polarisations. The film is free-standing and has that mean ε, and the sunlight is AM1.5G. The sphere is far smaller than the wavelength, and a value for a range is a mean over photon energy.", "Local fields would change ε most for light polarised perpendicular to its layers.", "The lowest plasmon is taken as the first energy at which ε₁ rises through zero with an ε₂ under 2, or under 5 if that zero is sharp. The strongest peak of energy loss can lie far higher. Over 8 eV ε₁ often grazes zero, so the plasmon can be many eV wide, and another zero could have counted. Its energy hasn't been tested against measurement."], "values": {"unscreened_plasma_energy_of_free_electrons_eV": 1.78, "least_unscreened_plasma_energy_over_polarisations_eV": 1.13, "polarisation_of_plasmon_and_onset": "in the direction in which the crystal conducts best", "lowest_plasmon_eV": 21.95, "interband_onset_eV": null, "reflectance_percent": {"450 nm": 39, "550 nm": 36, "633 nm": 36, "650 nm": 36}, "permittivity_at_633_nm": {"ε1": 12, "ε2": 8.5}, "interband_ε2": {"0.5 eV": 25, "0.75 eV": 12, "1 eV": 6.5, "1.25 eV": 3.1, "1.5 eV": 5.2, "2 eV": 8.7, "3 eV": 13, "5 eV": 4.4}, "colour_CIELAB": {"L*": 67, "a*": 2, "b*": -3, "C*": 4}, "sunlight_absorbed_by_an_opaque_piece_percent": 64, "daylight_through_a_10_nm_film_percent": 38, "width_of_hyperbolic_range_eV": 0.0, "absorption_of_a_small_sphere_in_water_um2_per_um3": {"400 to 700 nm": 9.5, "700 to 1350 nm": 4.7}, "mean_interband_ε2_from_800_to_2500_nm": 8.8}, "structure": {"cell": {"a": 10.842, "b": 3.522, "c": 9.784, "beta": 112.65}, "sites": [["Pt", "4i", 0.3325, 0, 0.6666], ["Ir", "2a", 0, 0, 0], ["S", "4i", 0.008, 0, 0.2448], ["S", "4i", 0.3269, 0, 0.4193], ["S", "4i", 0.3427, 0, 0.914]], "relaxed_in": "r²SCAN+rVV10", "starting_structure": "a calculated one from the Alexandria database"}, "ground_state": {"method": "r²SCAN+rVV10", "program": "dft", "energy_above_hull_meV_per_atom": 83, "magnetic_order": "none"}, "notes_on_the_results": {"notes": ["The free electrons' plasma energy is 1.78 eV (2.3 along b, 1.7 nearly perpendicular to the ab plane and 1.1 at 6° from a). The plasmon is given for light polarised in the direction in which the crystal conducts best. That polarisation's ε₁ first rises through zero at 1.05 eV, but with an ε₂ of 5.7 that is too damped to count as a plasmon. The lowest zero that is sharp, or has little loss, is the plasmon at 21.95 eV.", "Up to 8 eV, the mean ε₂ of the transitions between bands has local peaks of 13 at 3.0 eV and 7.3 at 7.3 eV. For light polarised in the direction in which the crystal conducts best, the ε₂ of the transitions between bands is already over 1 at 0.3 eV, the lowest energy that is looked at, so no onset is given. A clear window, in which it stays under 1 just above the plasmon, is looked for only where the plasmon lies under 5 eV.", "At 633 nm, by axis, ε is 5.1 + 7.2i at 16° from a, 14 + 8.3i along b and 16 + 9.9i at 39° from c. Depending on the polarisation, the reflectance runs from 30 to 41%, a contrast of 11 points.", "Between 0.5 and 5 eV, a small sphere of it in water absorbs with its most prominent peak at 4.92 eV, where its cross-section for each volume is 65 μm² per μm³ and ε is −1.6 + 5.5i for the polarisation that absorbs most. The sphere's plasmon needs ε₁ near −3.5 and a small ε₂.", "From 3.82 eV to 5.30 eV, ε₁ is negative for one polarisation and positive for another, and that is the widest of several such stretches. But to count as hyperbolic it has to be larger in size than ε₂ in both, and no such range is 0.05 eV wide. Within that stretch it comes nearest at 4.72 eV, where ε is −3.3 + 7.2i along b and 3.4 + 3.7i at 7° from a."]}, "run_times": {"this_property": ["r²SCAN+rVV10 single point with independent-particle optics (9 atoms, 384 k-points, 111 bands, k·p interpolation between the k-points): 38 s on 16 vCPUs (AMD EPYC)."]}}